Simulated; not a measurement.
{"material": "amorphous Ba₀.₉Sc₀.₁O₁.₀₅ on 4H-SiC", "family": "amorphous insulators on GaN and silicon carbide", "design": {"channel": "4H-SiC", "host": "Ba", "guest": "Sc", "share": 0.1, "nitrogen": 0}, "what": "one cell of amorphous Ba₀.₉Sc₀.₁O₁.₀₅", "formula": "Ba40Sc4O46", "method": "Quenched from the melt with the learned potential PET-MAD, which also gave the vibrations, and relaxed with its cell in r²SCAN (our DFT code). The gap with vibrations is from one snapshot, so its difference from the gap at rest is noisy. A gap is at Γ. It passes over one filled level for every 20 anions, and up to as many empty ones that are spread over fewer than ten atoms. Our DFT code is version 0.2.0, and VASP is version 6.6.1, in our patched build r10. PET-MAD gives forces in two ways, as the gradient of its energy and by a quicker direct prediction, which needn't agree with it. This cell was quenched with the gradient, and the glasses in the method's own check against measurements with the direct forces. The optical permittivity is from r²SCAN in VASP.", "check_against_measurements": {"summary": "Barriers for holes were compared with 18 photoemission values from three groups, mostly of simple oxides on GaN. A change of insulator within one group's values was 0.63 eV off, against 1.03 eV for predicting no change, but among the metal oxides alone it was hardly better than predicting no change. Barriers for electrons failed the same check (1.6 eV off, no better than no change), and oxynitrides, the interface's own dipole and the other properties are unchecked.", "properties": {"barrier for holes": {"bar": "missed, with an error in a change of 0.63 eV, where 0.5 was allowed and predicting no change gives 1.03", "least_change_taken_as_resolved": "0.65 eV"}}, "failed": {"barrier for electrons": "an error in a change of 1.63 eV, against a bar of 0.50 and 1.60 for predicting no change"}}, "known_limit": "Against 12 measured cases on GaN and SiC, ten of this method's conduction edges were within about 0.8 eV, as often high as low. MgO's was about 3 eV too low, and that of an oxide of Al and Ti 1.5 eV too high. So a change in the barrier for electrons between insulators was no better than predicting none.", "caveats": ["By our own rule, a cell is partly crystallised if its cations' strongest Bragg peak is over half a perfect crystal's. Glassy ones have 0.15 to 0.4 of it, and some lie between.", "The hybrid's gaps of these glasses can miss those of real films by about 2 eV either way. Silica's is 9.9 eV against a measured 8.9 (Afanas'ev and Stesmans, 2000), and MgO's barriers on GaN are 2.3 eV for holes and 0.1 for electrons, against a measured 1.2 and 2.8 (Supardan and colleagues, 2019)."], "quench_ps": 14.1, "partly_crystallised": false, "density_g_cm3": 4.908, "optical_permittivity_zz": 3.52, "gap_ev": {"r2scan": 2.504, "hse06": 3.367, "dielectric_dependent_pbe0": 4.359, "dielectric_dependent_pbe0_with_vibrations": 4.095}, "cations": {"Ba": {"anions_around": 4.625, "median_bond_angstrom": 2.629}, "Sc": {"anions_around": 4.0, "median_bond_angstrom": 1.982}}, "largest_force_left_ev_angstrom": 0.046, "structure_from_learned_potential": {"lattice_angstrom": [[12.901, 0.0, 0.0], [0.0, 12.901, 0.0], [0.0, 0.0, 12.901]], "sites_fractional": [["Ba", 0.1622, 0.635, 0.5908], ["Ba", 0.1054, 0.1832, 0.7608], ["Ba", 0.8806, 0.6169, 0.6346], ["Ba", 0.4241, 0.0884, 0.7632], ["Ba", 0.8776, 0.4554, 0.2589], ["Ba", 0.1937, 0.9206, 0.801], ["Ba", 0.6938, 0.5559, 0.8735], ["Ba", 0.0141, 0.2907, 0.0665], ["O", 0.0167, 0.012, 0.8071], ["Ba", 0.916, 0.8175, 0.8162], ["O", 0.8671, 0.4256, 0.0421], ["O", 0.5886, 0.0306, 0.8434], ["Ba", 0.6326, 0.8426, 0.7939], ["Ba", 0.8734, 0.732, 0.3783], ["O", 0.5237, 0.2474, 0.1126], ["O", 0.72, 0.3052, 0.8459], ["O", 0.1923, 0.2717, 0.4872], ["Ba", 0.0275, 0.3703, 0.4992], ["O", 0.5143, 0.9792, 0.5294], ["Ba", 0.5092, 0.8969, 0.3103], ["Ba", 0.7461, 0.1763, 0.2706], ["O", 0.3438, 0.8476, 0.4251], ["Ba", 0.7688, 0.1037, 0.8026], ["O", 0.7994, 0.134, 0.0819], ["O", 0.0367, 0.8189, 0.9827], ["Ba", 0.2256, 0.0014, 0.0591], ["Ba", 0.9462, 0.0027, 0.0123], ["O", 0.4151, 0.2357, 0.3506], ["Ba", 0.4061, 0.647, 0.396], ["Ba", 0.7131, 0.9233, 0.5062], ["O", 0.3438, 0.1078, 0.1598], ["Ba", 0.1565, 0.491, 0.8256], ["O", 0.0663, 0.3853, 0.2403], ["Ba", 0.5476, 0.1663, 0.4885], ["O", 0.1461, 0.5944, 0.0171], ["O", 0.8111, 0.0559, 0.6142], ["Ba", 0.5902, 0.3533, 0.7145], ["Ba", 0.2125, 0.247, 0.2745], ["O", 0.0733, 0.1039, 0.1398], ["Ba", 0.3476, 0.3873, 0.5516], ["O", 0.6951, 0.2625, 0.5801], ["O", 0.5803, 0.0747, 0.2882], ["O", 0.314, 0.5037, 0.7091], ["O", 0.7584, 0.7893, 0.6434], ["O", 0.784, 0.9199, 0.9127], ["O", 0.8796, 0.23, 0.4212], ["O", 0.1698, 0.7112, 0.7992], ["O", 0.284, 0.8191, 0.9752], ["O", 0.4608, 0.6089, 0.2121], ["O", 0.8487, 0.5441, 0.4514], ["Ba", 0.2778, 0.0986, 0.4914], ["Ba", 0.8959, 0.3927, 0.799], ["O", 0.6936, 0.363, 0.265], ["Ba", 0.2004, 0.5253, 0.1994], ["O", 0.4364, 0.2337, 0.6347], ["O", 0.0649, 0.3204, 0.8807], ["Sc", 0.4681, 0.1615, 0.227], ["Ba", 0.7077, 0.306, 0.0403], ["Ba", 0.9846, 0.9494, 0.5683], ["O", 0.4593, 0.7543, 0.6264], ["O", 0.3043, 0.3674, 0.1544], ["Ba", 0.6998, 0.4213, 0.4602], ["Sc", 0.1594, 0.7326, 0.9534], ["Sc", 0.8346, 0.1988, 0.5657], ["O", 0.1226, 0.0064, 0.436], ["O", 0.0431, 0.4982, 0.658], ["O", 0.6989, 0.5181, 0.6831], ["O", 0.8828, 0.9364, 0.3937], ["O", 0.5102, 0.4863, 0.4614], ["O", 0.8647, 0.6265, 0.8498], ["Ba", 0.1571, 0.8164, 0.3759], ["Ba", 0.4914, 0.4142, 0.2504], ["O", 0.5686, 0.8422, 0.1304], ["Sc", 0.403, 0.8822, 0.563], ["O", 0.2665, 0.1001, 0.8916], ["Ba", 0.3798, 0.6675, 0.7785], ["Ba", 0.9898, 0.0809, 0.3231], ["Ba", 0.617, 0.6556, 0.5613], ["Ba", 0.3558, 0.2563, 0.0113], ["Ba", 0.6417, 0.9988, 0.0365], ["O", 0.2175, 0.6206, 0.3901], ["O", 0.9414, 0.2591, 0.657], ["O", 0.8522, 0.6445, 0.2071], ["O", 0.6439, 0.7592, 0.383], ["Ba", 0.6568, 0.6801, 0.2077], ["O", 0.0303, 0.7645, 0.5265], ["O", 0.3047, 0.9661, 0.6494], ["Ba", 0.9397, 0.6151, 0.0353], ["Ba", 0.4412, 0.7238, 0.0484], ["O", 0.5488, 0.6835, 0.8858]]}, "structure_after_r2scan": {"lattice_angstrom": [[13.18, 0.089, 0.18], [0.089, 13.337, -0.278], [0.18, -0.278, 12.345]], "sites_fractional": [["Ba", 0.1454, 0.6271, 0.5911], ["Ba", 0.1158, 0.1767, 0.76], ["Ba", 0.8554, 0.6026, 0.6447], ["Ba", 0.4372, 0.0717, 0.7636], ["Ba", 0.8697, 0.469, 0.2629], ["Ba", 0.1986, 0.9137, 0.795], ["Ba", 0.6798, 0.5513, 0.8862], ["Ba", 0.0019, 0.2839, 0.0807], ["O", 0.0278, 0.0063, 0.7963], ["Ba", 0.9297, 0.8146, 0.8058], ["O", 0.8612, 0.4371, 0.0348], ["O", 0.5969, 0.0117, 0.8534], ["Ba", 0.6598, 0.8232, 0.8271], ["Ba", 0.8813, 0.7381, 0.395], ["O", 0.517, 0.2635, 0.0994], ["O", 0.7293, 0.288, 0.8444], ["O", 0.1968, 0.262, 0.5007], ["Ba", 0.0313, 0.3496, 0.5017], ["O", 0.5114, 0.9767, 0.523], ["Ba", 0.5146, 0.9062, 0.303], ["Ba", 0.7526, 0.1862, 0.285], ["O", 0.3446, 0.8569, 0.4049], ["Ba", 0.7696, 0.0933, 0.8113], ["O", 0.8257, 0.1548, 0.0935], ["O", 0.0392, 0.8231, 0.9759], ["Ba", 0.239, 0.006, 0.0628], ["Ba", 0.9631, 0.0075, 0.0034], ["O", 0.4229, 0.2413, 0.355], ["Ba", 0.4014, 0.651, 0.3927], ["Ba", 0.7114, 0.9238, 0.5123], ["O", 0.3484, 0.1252, 0.1558], ["Ba", 0.1485, 0.4868, 0.8297], ["O", 0.0563, 0.3835, 0.2615], ["Ba", 0.5467, 0.1589, 0.4875], ["O", 0.1359, 0.6011, 0.0179], ["O", 0.8097, 0.0595, 0.6138], ["Ba", 0.6008, 0.3399, 0.7228], ["Ba", 0.2149, 0.2501, 0.2761], ["O", 0.0895, 0.1143, 0.1378], ["Ba", 0.3547, 0.3728, 0.5531], ["O", 0.6969, 0.2589, 0.5599], ["O", 0.5848, 0.0819, 0.2622], ["O", 0.2964, 0.4995, 0.7028], ["O", 0.7531, 0.7858, 0.6393], ["O", 0.8067, 0.929, 0.9181], ["O", 0.8975, 0.211, 0.4221], ["O", 0.1717, 0.7073, 0.7955], ["O", 0.2811, 0.8169, 0.9825], ["O", 0.4873, 0.6125, 0.2022], ["O", 0.8003, 0.566, 0.4492], ["Ba", 0.2775, 0.0888, 0.4823], ["Ba", 0.8997, 0.3791, 0.8109], ["O", 0.6993, 0.3646, 0.2646], ["Ba", 0.1771, 0.5218, 0.2049], ["O", 0.4502, 0.2298, 0.6514], ["O", 0.0708, 0.3133, 0.8886], ["Sc", 0.474, 0.1744, 0.2174], ["Ba", 0.7104, 0.3081, 0.0483], ["Ba", 0.9852, 0.9616, 0.5714], ["O", 0.4376, 0.7461, 0.5998], ["O", 0.2977, 0.376, 0.1594], ["Ba", 0.6735, 0.4273, 0.4651], ["Sc", 0.1597, 0.7342, 0.9561], ["Sc", 0.8355, 0.1962, 0.5682], ["O", 0.123, 0.0065, 0.4293], ["O", 0.0205, 0.4957, 0.6678], ["O", 0.6913, 0.5085, 0.6882], ["O", 0.8814, 0.9287, 0.3933], ["O", 0.4926, 0.4914, 0.453], ["O", 0.8198, 0.6629, 0.8608], ["Ba", 0.1592, 0.817, 0.3749], ["Ba", 0.4834, 0.4236, 0.2425], ["O", 0.5858, 0.8391, 0.1169], ["Sc", 0.4015, 0.8806, 0.5505], ["O", 0.272, 0.0919, 0.8866], ["Ba", 0.3752, 0.6591, 0.7642], ["Ba", 0.9882, 0.0654, 0.3116], ["Ba", 0.6171, 0.6663, 0.5559], ["Ba", 0.3472, 0.2603, 0.0039], ["Ba", 0.6581, 0.9992, 0.0508], ["O", 0.2122, 0.6296, 0.3845], ["O", 0.9442, 0.248, 0.6616], ["O", 0.8686, 0.6501, 0.2118], ["O", 0.6327, 0.7745, 0.386], ["Ba", 0.6692, 0.6867, 0.211], ["O", 0.0355, 0.7745, 0.5367], ["O", 0.3064, 0.9667, 0.6419], ["Ba", 0.9322, 0.6241, 0.0267], ["Ba", 0.4444, 0.7289, 0.0496], ["O", 0.5378, 0.6725, 0.877]]}, "run_times": ["r²SCAN and HSE06 on the channel's crystal in our DFT code (8 atoms): 8 s on 16 vCPUs (Intel Xeon).", "melt and quench of the insulator on the channel with PET-MAD, 10 runs (264 atoms): 833 to 2,689 s each on 16 vCPUs (AMD EPYC, Intel Xeon).", "r²SCAN relaxation of the stack in our DFT code, 10 runs (360 atoms): 315 to 675 s each on 16 vCPUs (AMD EPYC, Intel Xeon).", "melt, quench and vibrations of the glass with PET-MAD, on its energy's gradient, 6 runs (90 atoms): 1,286 to 1,392 s each on 4 vCPUs (Intel Xeon).", "r²SCAN relaxation of the glass in our DFT code, 6 runs (90 atoms): 200 to 853 s each on 16 vCPUs (AMD EPYC).", "levels of the glass in our DFT code, once with HSE06 and twice with dielectric-dependent PBE0, 6 runs (90 atoms): 302 to 544 s each on 16 vCPUs (AMD EPYC, Intel Xeon)."]}